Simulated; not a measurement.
{"formula": "Fr2CuH3", "space_group": "C2/c", "property": "electric field gradients and quadrupole couplings", "method": {"name": "r²SCAN", "program": "dft", "known_error": "In our tests on 74 crystals, 83 quadrupole couplings of various elements lay typically 10% from the measured ones, and within 25% four times in five, though small ones can be far off."}, "notes": ["The gradients are for atoms at rest. Vzz is the tensor's principal value of largest size. A coupling is the size of eQVzz/h, for the isotope's tabulated quadrupole moment Q (Stone, IAEA, INDC(NDS)-0833, 2021). A site's number counts its element's sites in the structure's order.", "We haven't compared a gradient at Fr with measurement, so the known error doesn't cover it.", "Our tests had no ²H.", "The values leave out spin–orbit coupling.", "The remaining notes are on the crystal's structure and ground state.", "Nearly all the compounds of Fr from which the hull is built are copies of like elements' compounds, so a missing competing phase is likelier than usual.", "The gap in r²SCAN is typically 20 to 30% too narrow, by our tests."], "structure": {"cell": {"a": 10.769, "b": 7.522, "c": 8.895, "beta": 121.28}, "sites": [["Fr", "8f", 0.1585, 0.1958, 0.1757], ["Cu", "4e", 0, 0.5901, 0.25], ["H", "4e", 0, 0.8052, 0.25], ["H", "8f", 0.1247, 0.4822, 0.4163]], "relaxed_in": "r²SCAN", "starting_structure": "a guess, made by putting other elements into another crystal's structure, with its cell estimated from like compounds, by learned potentials and a fit to DFT's volumes"}, "values": {"sites": {"Fr": {"Vzz_1e21_V_per_m2": 22.3, "asymmetry": 0.37}, "Cu": {"Vzz_1e21_V_per_m2": 18.0, "asymmetry": 0.05, "Vzz_axis": "at 89° to the line to its nearest atom, an H", "isotope": "63Cu", "quadrupole_coupling_size_MHz": 95.9, "highest_NQR_line_MHz": 48.0}, "H1": {"Vzz_1e21_V_per_m2": 0.68, "asymmetry": 0.12, "isotope": "2H", "quadrupole_coupling_size_MHz": 0.047, "highest_NQR_line_MHz": 0.037}, "H2": {"Vzz_1e21_V_per_m2": 0.71, "asymmetry": 0.1, "isotope": "2H", "quadrupole_coupling_size_MHz": 0.049, "highest_NQR_line_MHz": 0.038}}}, "ground_state": {"method": "r²SCAN", "program": "dft", "energy_above_hull_meV_per_atom": 0, "magnetic_order": "none"}, "notes_on_the_results": {"notes": ["By Löwdin's projections, Cu's d orbitals hold 9.84 electrons, and dxy + dx²−y² − (dxz + dyz)/2 − dz² is −0.04, with z along the axis of Vzz. These counts move charge from anions to cations, so they compare only between sites with like neighbours, and to about 0.03 electron. A positive imbalance makes Vzz more positive, but uneven p orbitals, which aren't counted, often outweigh it."]}, "run_times": {"this_property": ["r²SCAN single point with electric field gradients (12 atoms, 144 k-points): 20 s on 4 vCPUs (AMD EPYC).", "r²SCAN single point (12 atoms, 144 k-points): 24 s on 4 vCPUs (AMD EPYC).", "Together these used 2.9 vCPU-minutes."]}}